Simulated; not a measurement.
{"formula": "Ta2Cr4Ge3C3", "space_group": "C2/c", "property": "electric field gradients and quadrupole couplings", "method": {"name": "r²SCAN", "program": "dft", "known_error": "In our tests on 74 crystals, none a known magnet or with a U, 83 quadrupole couplings lay typically 10% from the measured ones, but small ones can be far off, and in four salts with nearly degenerate d orbitals Fe's Mössbauer splittings were mostly 1.6 to 3 times too large."}, "notes": ["The gradients are for atoms at rest. Vzz is the tensor's principal value of largest size. A coupling is the size of eQVzz/h, for the isotope's tabulated quadrupole moment Q (Stone, IAEA, INDC(NDS)-0833, 2021). A site's number counts its element's sites in the structure's order.", "Spin–orbit coupling is left out, which can move the gradients at and beside Ta. In our tests it moved some heavy elements' by next to nothing, and Bi's in Bi₂Se₃ by over half.", "The gradients are those of the magnetic state, whose order, uneven filling of the orbitals or slight distortion can give a site a gradient or an asymmetry that the structure's symmetry forbids. Where it makes a site's atoms differ, the largest is given. An NQR line leaves out the hyperfine field of that order, which would split it.", "The remaining notes are on the crystal's structure and ground state.", "r²SCAN puts the magnetic metals Cr, Fe and Co too low in energy beside many of their compounds, so one that has been made can seem unstable, most of all where that element is among its competing phases.", "A non-collinear magnetic order, of which none was calculated, may be lower.", "r²SCAN can give a metal moments that are too large, or that the real one lacks, and can choose the wrong order."], "caution": "Some of these results are doubtful; see the notes after them.", "structure": {"cell": {"a": 9.245, "b": 5.336, "c": 12.41, "beta": 104.38}, "sites": [["Ta", "8f", 0.0507, 0.084, 0.8993], ["Cr", "8f", 0.1117, 0.4178, 0.0863], ["Cr", "8f", 0.2207, 0.4155, 0.4139], ["Ge", "4e", 0, 0.5428, 0.25], ["Ge", "8f", 0.1867, 0.1039, 0.2496], ["C", "4c", 0.25, 0.25, 0], ["C", "8f", 0.084, 0.2518, 0.5002]], "relaxed_in": "r²SCAN", "starting_structure": "a calculated one from the Open Quantum Materials Database"}, "values": {"sites": {"Ta": {"Vzz_1e21_V_per_m2": -5.86, "asymmetry": 0.17, "isotope": "181Ta", "quadrupole_coupling_size_MHz": 449, "highest_NQR_line_MHz": 95.9}, "Cr1": {"Vzz_1e21_V_per_m2": -0.68, "asymmetry": 0.79, "isotope": "53Cr", "quadrupole_coupling_size_MHz": 2.47, "highest_NQR_line_MHz": 1.36}, "Cr2": {"Vzz_1e21_V_per_m2": -0.64, "asymmetry": 0.84, "isotope": "53Cr", "quadrupole_coupling_size_MHz": 2.33, "highest_NQR_line_MHz": 1.3}, "Ge1": {"Vzz_1e21_V_per_m2": -14.1, "asymmetry": 0.27, "isotope": "73Ge", "quadrupole_coupling_size_MHz": 66.9, "highest_NQR_line_MHz": 11.1}, "Ge2": {"Vzz_1e21_V_per_m2": -14.4, "asymmetry": 0.24, "isotope": "73Ge", "quadrupole_coupling_size_MHz": 68.0, "highest_NQR_line_MHz": 11.3}, "C1": {"Vzz_1e21_V_per_m2": -0.71, "asymmetry": 0.53}, "C2": {"Vzz_1e21_V_per_m2": 0.42, "asymmetry": 0.03}}}, "ground_state": {"method": "r²SCAN", "program": "dft", "energy_above_hull_meV_per_atom": 52, "magnetic_order": "antiferromagnetic"}, "notes_on_the_results": {"notes": ["By Löwdin's projections, Cr1's d orbitals hold 5.09 electrons, and dxy + dx²−y² − (dxz + dyz)/2 − dz² is −0.04, with z along the axis of Vzz; Cr2's d orbitals hold 5.09 electrons, and dxy + dx²−y² − (dxz + dyz)/2 − dz² is −0.04, with z along the axis of Vzz. These counts move charge from anions to cations, so they compare only between sites with like neighbours, and to about 0.03 electron. A positive imbalance makes Vzz more positive, but uneven p orbitals, which aren't counted, often outweigh it.", "At Ta, Ge1, Ge2, C1 and C2, a coarser mesh of k-points may change the gradient by up to a quarter, or by 0.04 × 10²¹ V/m² where it is small.", "Where the asymmetry is near 1, Vzz's sign and axis say little.", "The remaining notes are on the crystal's structure and ground state.", "Against the structure on which the magnetic orders were first compared, the lowest one's relaxation strains the crystal by up to 3.3% and shifts atoms by up to 0.05 Å."]}, "run_times": {"this_property": ["r²SCAN single point with electric field gradients, 2 runs (24 atoms, spin-polarised): 2.2 min (288 k-points) and 5.3 min (720 k-points) on 16 vCPUs (AMD EPYC).", "r²SCAN single point (24 atoms, 288 k-points, spin-polarised): 5.9 min on 16 vCPUs (Intel Xeon).", "Together these used 3.6 vCPU-hours."]}}